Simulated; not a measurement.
{"formula": "InSiSe3", "space_group": "C2/m", "property": "dielectric response", "method": {"name": "r²SCAN perturbation theory for the field, and r²SCAN+rVV10 finite displacements for the vibrations, at 0 K", "program": "dft", "known_error": "In our tests against measurements, in r²SCAN, electronic permittivities of main-group and closed-shell compounds were typically 4% too high (65 crystals), and static ones under 20 were 4% off (85, mostly measured at room temperature)."}, "notes": ["In our tests on crystals that have gaps under 1.5 eV and no Pb or Bi, the electronic permittivity was up to 40% off.", "The indices and the reflectance, at normal incidence, hold well below the gap and above the vibrations, and the polarisability is by Clausius and Mossotti's relation. A single permittivity is a mean over directions, and the single index and the reflectance follow from the mean electronic permittivity. The principal indices are listed lowest first, and the birefringence is their spread.", "Tensors have x along a and y in the plane of a and b, and a Born tensor is that of the atom at its site's listed position, with a row for each direction of the field. An element's sites are numbered in the structure's order.", "The listed frequencies are harmonic, at Γ and transverse, with each degenerate set given once. Stability away from Γ wasn't calculated."], "caution": "Some of these results are doubtful; see the notes after them.", "structure": {"cell": {"a": 13.063, "b": 3.724, "c": 10.424, "beta": 91.78}, "sites": [["In", "4i", 0.0912, 0, 0.4362], ["Si", "4i", 0.403, 0, 0.2054], ["Se", "4i", 0.1432, 0, 0.9197], ["Se", "4i", 0.3118, 0, 0.3888], ["Se", "4i", 0.4239, 0, 0.7574]], "relaxed_in": "r²SCAN+rVV10", "starting_structure": "a calculated one from the Alexandria database"}, "values": {"static_permittivity": 14.5, "electronic_permittivity": 7.73, "ionic_permittivity": 6.76, "refractive_index": 2.78, "principal_refractive_indices": [2.595, 2.85, 2.888], "birefringence": 0.293, "reflectance_below_the_gap": 0.222, "electronic_polarisability_Å3_per_formula_unit": 20.9, "static_permittivity_tensor": [[19.4, 0, 0.01], [0, 15.5, 0], [0.01, 0, 8.61]], "electronic_permittivity_tensor": [[8.03, 0, 0.34], [0, 8.34, 0], [0.34, 0, 6.82]], "born_charges_e": [{"site": "In", "mean": 2.99, "tensor": [[3.33, 0, 0.73], [0, 3.45, 0], [0.25, 0, 2.2]]}, {"site": "Si", "mean": 2.47, "tensor": [[2.0, 0, -0.55], [0, 3.03, 0], [0.31, 0, 2.38]]}, {"site": "Se1", "mean": -1.47, "tensor": [[-0.58, 0, -0.14], [0, -2.85, 0], [-0.19, 0, -0.97]]}, {"site": "Se2", "mean": -2.16, "tensor": [[-2.85, 0, 0.22], [0, -1.68, 0], [0.19, 0, -1.93]]}, {"site": "Se3", "mean": -1.84, "tensor": [[-1.89, 0, -0.27], [0, -1.95, 0], [-0.57, 0, -1.67]]}], "infrared_active_frequencies_cm-1": [45, 72, 87, 103, 114, 145, 159, 187, 208, 315, 393, 449], "permittivity_that_each_adds": [2.34, 0.89, 0.89, 0.14, 0.15, 0.78, 0.1, 0.46, 0.07, 0.58, 0.22, 0.14], "other_optical_frequencies_cm-1": [32, 50, 66, 76, 86, 115, 119, 136, 155, 170, 198, 223, 318, 403, 458], "highest_polar_longitudinal_frequency_cm-1": 463}, "ground_state": {"method": "r²SCAN+rVV10", "program": "dft", "energy_above_hull_meV_per_atom": 112, "magnetic_order": "none"}, "notes_on_the_results": {"notes": ["Light that passes straight through the layers has indices of 2.832 and 2.888, which differ by 0.056. The least direct gap is only 1.31 eV in r²SCAN+rVV10, whose gaps are usually too narrow, so the electronic permittivity and the figures that grow with it may be too large. In our tests r²SCAN's ε∞ was 7% above measurement in GaAs, but 29% in Cu₂O, whose band edge has d states.", "For a field straight across the layers the static permittivity is 8.61. Of the 6.76 that the ions add to the mean permittivity, 2.34 comes from the vibration at 45 cm⁻¹ (kinetic energy 58% Se and 41% In), 0.89 from that at 72 cm⁻¹ (48% Se, 40% In and 13% Si) and 0.89 from that at 87 cm⁻¹ (66% Se and 27% In). The polar vibrations' mean frequency, weighted by what each adds and taken over inverse squares, is 67 cm⁻¹.", "The lowest optical vibration's kinetic energy is 67% In and 31% Se, and the highest one's 84% Si and 16% Se.", "The structure's symmetry forbids piezoelectricity.", "The remaining notes are on the crystal's structure and ground state.", "The crystal lies 112 meV per atom above another structure of this formula, one built by analogy with a form of InSiTe₃, in space group P-31m.", "At its size, the gap in r²SCAN+rVV10 is typically 20 to 40% too narrow, by our tests, and can be under half the real one."]}, "run_times": {"this_property": ["r²SCAN+rVV10 finite-difference Γ-point phonons with their ground state (10 atoms, 96 k-points): 73 s on 16 vCPUs (AMD EPYC).", "r²SCAN DFPT permittivity and Born charges with their ground state (10 atoms, 96 k-points, further k-points of its own for the field's response): 38 s on 16 vCPUs (AMD EPYC).", "Together these used 30 vCPU-minutes."]}}